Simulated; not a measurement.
{"formula": "YTaO4", "space_group": "P2/c", "property": "point defect", "of": {"defect": "Ta vacancy"}, "method": {"name": "HSE06 supercell at one k-point, with the atoms held where r²SCAN left them after a search in PBEsol, and corrected for its size", "program": "VASP 6.6.1, with our DFT code for the band gap and the permittivities, and pydefect 0.10.1 for the correction", "known_error": "This sort of defect wasn't checked systematically, but donors' levels deeper than 0.1 eV were 0.3 eV from measured ones on average, and anion vacancies' 0.5 eV."}, "notes": ["Charges from +3 to −5 were calculated, in a supercell of 72 atoms whose images lie 9.5 Å apart. There, at one mean-value k-point, away from Γ, VASP relaxed 82 defect structures with PBEsol, and then, with r²SCAN, the best at each charge that the defect held. A relaxation stops, often at its first step in the second functional, once it is predicted to gain under 4 meV more in the first or 8 meV in the second, and that gain is counted. One that runs out of steps may have up to 50 meV left. The size correction (after Kumagai and Oba) uses a static permittivity of 13 to 21 by axis.", "Only the nearest neighbours are listed, so longer bonds may be left out.", "In such a compound of Ta, HSE06's gap may be too wide as well as too narrow, and the levels' depths err with it.", "The remaining notes are on the crystal's structure and ground state.", "In a wide-gap oxide of Ti, V, Nb, Ta, Mo or W, the gap in r²SCAN is typically 0 to 15% below the measured edge of absorption, by our tests."], "caution": "Some of these results are doubtful; see the notes after them.", "values": {"host_band_gap_eV": 5.67, "stable_charges": null, "transition_levels": [{"charges": "+2/0", "above_valence_band_eV": null, "below_conduction_band_eV": null}, {"charges": "0/-1", "above_valence_band_eV": 2.16, "below_conduction_band_eV": 3.51}, {"charges": "-1/-5", "above_valence_band_eV": 2.79, "below_conduction_band_eV": 2.88}]}, "structure": {"cell": {"a": 5.115, "b": 5.459, "c": 5.305, "beta": 96.46}, "sites": [["Y", "2e", 0, 0.234, 0.25], ["Ta", "2f", 0.5, 0.6947, 0.25], ["O", "4g", 0.2512, 0.0841, 0.5994], ["O", "4g", 0.2683, 0.4367, 0.9925]], "relaxed_in": "r²SCAN", "starting_structure": "a measured one from the Crystallography Open Database"}, "ground_state": {"method": "r²SCAN", "program": "our DFT code", "energy_above_hull_meV_per_atom": 0, "magnetic_order": "none"}, "notes_on_the_results": {"notes": ["VASP then ran HSE06 on ten of the defect's structures and on the perfect cell, with the atoms held. Those are the states that were stable in r²SCAN or might become so, and the hybrid hasn't tested any other charge. The valence-band top is the perfect cell's highest level, moved by r²SCAN's step from its k-point to the true top, and the gap of 5.7 eV is HSE06's by our DFT code. These values leave out spin–orbit coupling, which narrows the ground state's gap by 0.03 eV.", "The study in r²SCAN has these doubts. The closed shell at a charge of +1 came out unstable beside a stable open one, from whose structure it wasn't started. So a lower form or spin of it may have been missed, and its energy and levels aren't settled. With the Fermi level at the conduction-band bottom, Y on Ta's site and a distant vacancy of Y together cost 1.4 eV less, so there this vacancy may turn into such a pair. The hybrid ran only on its structures, so a level beside a charge of +1 isn't settled here either.", "As the Fermi level rises through the gap, the defect's charge seems to go from +2 to 0, then −1, then −5. (+2/0) isn't settled, and came out 1.32 eV above the valence-band top and 4.35 eV below the conduction-band bottom. It takes more than one electron at once (negative U), and there the charge +1 lies 0.79 eV higher. (0/−1) lies 2.16 eV above the valence-band top and 3.51 eV below the conduction-band bottom. (−1/−5) lies 2.79 eV above the valence-band top and 2.88 eV below the conduction-band bottom. It takes more than one electron at once (negative U), and there the charge −2 lies 0.09 eV higher, −3 lies 0.31 eV higher and −4 lies 0.38 eV higher.", "Counting from the valence-band top, the study from r²SCAN's energies, in the same gap, has (+3/+2) at 0.24 eV; (+2/0) at 1.23 eV; (0/−1) at 2.22 eV; (−1/−5) at 2.71 eV. Not all of that study's levels are settled.", "At a charge of −5, its 6 nearest O (at first 1.87 to 2.21 Å away) move by 0.1 to 0.6 Å outwards. At a charge of −1, one O atom nearby moves 2.0 Å, into the empty site, and then has 2 O at 1.43 to 1.51 Å. At a charge of 0, with one unpaired electron and 75% of the atoms' spin on two O, one O atom nearby moves 2.0 Å, into the empty site, and then has 2 O at 1.33 to 1.40 Å. At a charge of +2, with one unpaired electron and 74% of the atoms' spin on two O, one O atom nearby moves 2.0 Å, into the empty site, and then has 2 O at 1.34 to 1.39 Å, and 5 atoms have between them formed 3 O–O bonds of 1.34 to 1.49 Å.", "At a charge of 0, HSE06 leaves a force of 1.9 eV/Å, net of any in the perfect cell, on an atom, so that state might gain up to some tenths of an eV by relaxing.", "At a charge of +1 at least one starting structure didn't settle, or rearranged the whole cell, and is left out. At a charge of −3 or above, the vacancy's holes can bond the anions around it in many ways. So further starting structures brought those anions together, or moved one towards the empty site. The most promising new structures, if any, were also relaxed in r²SCAN, and count where it finds them clearly lower. A still lower one isn't ruled out. At a charge of −5 the correction for the cell's size is 3.6 eV. It takes the charge as a point, and hasn't been tested here at so high a charge, so what rests on that state is less sure than usual."]}, "run_times": {"this_property": ["Our DFT code, r²SCAN single point (12 atoms, 72 k-points): 7 s on 4 vCPUs (AMD EPYC).", "Our DFT code, HSE06 single point with band energies (12 atoms, 40 k-points, bands at 4 k-points): 84 s on 16 vCPUs (Intel Xeon).", "Our DFT code, r²SCAN single point with band energies (12 atoms, 126 k-points, bands at 4 k-points): 8 s on 4 vCPUs (AMD EPYC).", "Our DFT code, r²SCAN DFPT Γ-point phonons, permittivity and Born charges with their ground state (12 atoms, 72 k-points, further k-points of its own for the field's response): 16 s on 16 vCPUs (AMD EPYC).", "pydefect, finite-size charge corrections, 107 runs: 2 to 6 s each on 4 vCPUs, summing to 4.1 min.", "Its runs, timed or not, include those on the perfect crystal, and the semilocal search for the defect's structures."]}}